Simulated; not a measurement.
{"formula": "Mn(N2H4)(SO4)", "space_group": "Pccn", "property": "lattice thermal conductivity", "of": {"temperature_K": 600}, "method": {"name": "the phonons' Boltzmann equation with three-phonon, four-phonon and isotope scattering but none by spins, and wave-like tunnelling between branches, on forces from r²SCAN", "program": "The DFT code, phono3py 4.13 and FourPhonon 1.3, with our own scripts for the force constants", "known_error": "In our tests near 300 K, some in PBEsol, crystals that were too anharmonic for this method or had imaginary modes came out at 0.3 to 4 times the measured value."}, "notes": ["The forces are those of the antiferromagnetic state that was calculated, at 0 K. Heat that the spins carry is left out, and so is their scattering of phonons. That scattering would lower the lattice's part, above all where the spins are disordered. In our test at 300 K, MnF₂, MnO and MnTe, and NiO and Fe₂O₃ with a U, came out at 0.7 to 1.4 times their measured conductivities, but Cr₂O₃ at 3.4 times.", "An element's sites are numbered in the order in which the structure lists them.", "Wavevectors q are in the reciprocal axes of the conventional cell.", "The remaining notes are on the crystal's structure and ground state.", "r²SCAN can choose the wrong magnetic order, or give one to a crystal that really has none."], "caution": "Some of these results are doubtful; see the notes after them.", "values": {"conductivity_W_per_m_K": null}, "structure": {"cell": {"a": 6.387, "b": 7.873, "c": 9.046}, "sites": [["Mn", "4a", 0, 0, 0], ["N", "8e", 0.2328, 0.6582, 0.0784], ["H", "8e", 0.1062, 0.6394, 0.0118], ["H", "8e", 0.1865, 0.6254, 0.1823], ["S", "4c", 0.25, 0.25, 0.2405], ["O", "8e", 0.0636, 0.2183, 0.1462], ["O", "8e", 0.2127, 0.0984, 0.8334]], "relaxed_in": "r²SCAN", "starting_structure": "a measured one from the Crystallography Open Database"}, "ground_state": {"method": "r²SCAN", "program": "dft", "energy_above_hull_meV_per_atom": 117, "magnetic_order": "antiferromagnetic"}, "notes_on_the_results": {"notes": ["The conductivity isn't settled, since the calculation gives its phonons a mean width of 66.7% of their frequencies, counting none as over 100%, which is too wide for the method, whose limit is 8%. That width may be the method's error, since the crystal has stiff bonds, with phonons up to 3501 cm⁻¹, and where such bonds swing, as in a molecular ion, this method can overstate four-phonon scattering. Without four-phonon scattering, whose calculated rates are unsure once they are so high, the mean width would be 6.4%. The fitted force constants give no imaginary phonon.", "The solution itself came to 2.69 W/(m K), as a mean over directions. That and the figures below may be far off, and count as no values. In our tests, crystals that were too anharmonic mostly came out at 0.4 to 0.9 times their measured conductivities, but CuI at 4 times. The force constants were fitted to the forces in 36 randomly displaced supercells, with Born charges found by perturbation theory with PBEsol+U, on the crystal as relaxed in that, with a U of 3.9 eV on Mn.", "By direction, the solution came to 2.50 W/(m K) along a, 1.61 along b and 3.94 along c.", "The heat capacity is 3.09 MJ/(m³ K). In displacements as large as classical thermal motion's, the cubic forces are 21% of the harmonic ones. The strongest bonds set that figure, which says little of a loosely held atom. Over all the modes, most of which carry little heat, the phonons' widths are on average 66.7% of their frequencies, and would be 6.4% without four-phonon scattering. Four-phonon collisions make 74% of the scattering of those that carry the heat.", "Half of the heat is carried by phonons below 43 cm⁻¹, and nine tenths below 386, in a spectrum that reaches 3501 and whose widest gap runs from 1680 to 3413. Half is carried by free paths of over 0.82 nm, in modes that hold 0.29% of the heat capacity. Half is carried by phonons that are faster than 2.2 km/s, and half by those that live longer than 0.32 ps. These medians follow whichever modes still carry the heat, so more scattering can raise them. Those figures are of the mean over directions. In the worst one, half of the heat is carried by modes that hold 0.16% of the heat capacity, and the carriers' velocities have a median component that way of 1.9 km/s, and their lifetimes a median of 0.31 ps. In the best, those are 0.29%, 1.5 km/s and 0.30 ps.", "By frequency, in steps of 200 cm⁻¹ from zero, the shares of the heat are 82, 8, 3, 0, 0 and 6%. By branch, counted from the lowest at each wavevector, the first 6 carry 24, 41, 8, 2, 2 and 1%, and the other 138 together 23%.", "These are the 8 modes with the largest shares of the heat on this mesh of 75 wavevectors, each with its number of equivalent wavevectors, its frequency, speed and lifetime, and their joint share: branch 2 at q = (0, 1/5, 0), ×2, 26 cm⁻¹, 3.0 km/s, 3.0 ps, 13.4%; branch 2 at q = (1/5, 0, 0), ×2, 34 cm⁻¹, 3.1 km/s, 1.9 ps, 12.7%; branch 1 at q = (1/5, 1/5, 0), ×4, 36 cm⁻¹, 2.2 km/s, 1.6 ps, 8.4%; branch 1 at q = (1/5, 1/5, 1/3), ×8, 44 cm⁻¹, 1.9 km/s, 0.42 ps, 3.6%; branch 3 at q = (1/5, 0, 0), ×2, 43 cm⁻¹, 3.9 km/s, 0.29 ps, 3.1%; branch 1 at q = (1/5, 0, 1/3), ×4, 39 cm⁻¹, 2.2 km/s, 0.42 ps, 2.8%; branch 1 at q = (1/5, 0, 0), ×2, 32 cm⁻¹, 2.9 km/s, 0.44 ps, 2.6%; branch 3 at q = (0, 1/5, 0), ×2, 43 cm⁻¹, 4.7 km/s, 0.22 ps, 2.5%. The modes nearest Γ also stand for the longer waves that the mesh misses, so their shares, and those of the lowest frequencies, depend on the mesh. The four-phonon rates are sampled at random, so the lifetime and share of a mode that is scattered mostly that way can be far off.", "It would be 16% higher without four-phonon scattering, the same with one isotope of each element, and the same by relaxation times. Tunnelling between modes gives 98% of it, or 2.6 W/(m K), which is left out of the shares of the heat above. In grains of 100 nm, whose walls scatter every phonon, it is 2.68 W/(m K), or 100% as much. That includes 2.6 W/(m K) of tunnelling, which was calculated again with the walls' scattering added to the modes' widths. Of the heat in those grains, tunnelling aside, half is carried below 44 cm⁻¹ and nine tenths below 397, and the lowest three branches carry 71%. With tunnelling, the conductivity within such a grain is 2.50 W/(m K) along a, 1.61 along b and 3.94 along c. Tunnelling isn't calculated again for the mean values without four-phonon scattering and with one isotope of each element, but is held at 2.6 W/(m K).", "By the fitted force constants, the lowest optical mode at Γ is 73 cm⁻¹, with 41% of its kinetic energy on O (22% on O1 and 20% on O2), 34% on Mn and 16% on N; and the lowest mode of the waves that double the cell, at q = (0, 0, 1/2), is 44 cm⁻¹, with 40% of its kinetic energy on O (25% on O2 and 15% on O1), 26% on Mn, 15% on N and 15% on S. A mode can be low because its atoms are heavy, so these shares needn't show which atom is held most loosely.", "At 600 K its phonons are strongly damped. Heat then also shifts their frequencies, which is left out, and can change the value by a third or more. The widths and the four-phonon share may be too high, and the conductivity too low, since the crystal has stiff bonds, with phonons up to 3501 cm⁻¹, and where such bonds swing, as in a molecular ion, this method can overstate four-phonon scattering. Hydrogen's zero-point motion is large, and its effect on the force constants is left out. In our test, r²SCAN gave LiH 1.5 times its measured conductivity, and NaH 3 times a pressed pellet's.", "A separate calculation of its harmonic spectrum, by frozen waves, found no imaginary mode at its own wavevectors.", "The remaining notes are on the crystal's structure and ground state.", "Without a U, the gap in r²SCAN of a compound with moments on an open d shell can be several times too narrow."]}, "run_times": {"this_property": ["Drawing of randomly displaced supercells: 7 s on 4 vCPUs (AMD EPYC).", "r²SCAN single point, 40 runs (spin-polarised): from 14 s (144 atoms, 2 k-points) to 82 s (240 atoms, 6 k-points) on 16 vCPUs, summing to 24 min.", "PBEsol+U single point, 2 runs (48 atoms, spin-polarised): 10 s (24 k-points) and 23 s (80 k-points) on 16 vCPUs (AMD EPYC).", "PBEsol+U relaxation (48 atoms, 24 k-points, spin-polarised, 6 steps): 20 s on 16 vCPUs (AMD EPYC).", "PBEsol+U single point with band energies, 2 runs (48 atoms, 80 k-points, spin-polarised): 28 s (bands at 20 k-points) and 46 s (bands at 72 k-points) on 16 vCPUs (AMD EPYC).", "PBEsol+U DFPT permittivity and Born charges with their ground state (48 atoms, 24 k-points, further k-points of its own for the field's response, spin-polarised): 87 s on 16 vCPUs (AMD EPYC).", "phono3py and FourPhonon, phonon Boltzmann transport with three-phonon scattering and randomly sampled four-phonon processes, after a fit of force constants to given forces (48 atoms, 75 three-phonon q-points): 8.8 min on 16 vCPUs (AMD EPYC).", "Together these used 9.7 vCPU-hours."]}}